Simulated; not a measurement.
{"formula": "YGaO3", "space_group": "P6_3cm", "property": "shifts of the vibrations at Γ with pressure", "method": {"name": "harmonic modes at Γ, from force constants by perturbation theory in r²SCAN, in cells with 2% less and more volume, with the shape and atoms relaxed", "program": "The DFT code, with our own scripts for the modes and their slopes", "known_error": "In our tests on 14 insulators without moments, half of 62 measured slopes, all under 10 cm⁻¹ per GPa, were met within 0.4, and nine in ten within 1.1."}, "notes": ["A Grüneisen parameter is −d ln ν/d ln V, and a slope is that times the frequency over the bulk modulus, both at zero pressure and 0 K.", "In our tests, two codes' Grüneisen parameters differed by up to 0.15 for lines above 170 cm⁻¹, and mostly by up to 0.4 for those from 90 to 150, and none under 90 was compared. For a line near 90 cm⁻¹ that pressure softens fast, they were −5.9 and −4.4.", "Polar modes are taken at their transverse frequencies.", "The remaining notes are on the crystal's structure and ground state.", "A real form can lie above another if it is made at high pressure or temperature. DFT can also misrank two forms, as r²SCAN puts rutile above anatase, and hcp Co above bcc.", "The gap in r²SCAN is typically 20 to 30% too narrow, by our tests."], "caution": "The crystal's structure or ground state is in some doubt; see the notes after the results.", "structure": {"cell": {"a": 6.052, "c": 11.622}, "sites": [["Y", "2a", 0, 0, 0], ["Y", "4b", "1/3", "2/3", 0.0409], ["Ga", "6c", 0.3343, 0, 0.2743], ["O", "2a", 0, 0, 0.2957], ["O", "4b", "1/3", "2/3", 0.2566], ["O", "6c", 0.3071, 0, 0.1124], ["O", "6c", 0.3591, 0, 0.4353]], "relaxed_in": "r²SCAN", "starting_structure": "a calculated one from the Materials Project"}, "values": {"highest_mode_slope_cm-1_per_GPa": 4.2, "highest_mode_gruneisen_parameter": 1.0, "least_gruneisen_parameter_of_modes_from_50_cm-1": 0.3, "modes": [{"frequency_cm-1": 102, "symmetry": "E2", "allowed_in": "Raman", "gruneisen_parameter": 0.3, "slope_cm-1_per_GPa": 0.2, "kinetic_energy_and_motion": "Y 75%"}, {"frequency_cm-1": 105, "symmetry": "A2", "allowed_in": "neither Raman nor infrared", "gruneisen_parameter": 1.2, "slope_cm-1_per_GPa": 0.7, "kinetic_energy_and_motion": "Y 78%, Ga 17%"}, {"frequency_cm-1": 113, "symmetry": "B1", "allowed_in": "neither Raman nor infrared", "gruneisen_parameter": 1.2, "slope_cm-1_per_GPa": 0.8, "kinetic_energy_and_motion": "Y 86%"}, {"frequency_cm-1": 115, "symmetry": "E2", "allowed_in": "Raman", "gruneisen_parameter": 0.5, "slope_cm-1_per_GPa": 0.3, "kinetic_energy_and_motion": "Ga 80%"}, {"frequency_cm-1": 125, "symmetry": "B2", "allowed_in": "neither Raman nor infrared", "gruneisen_parameter": 1.9, "slope_cm-1_per_GPa": 1.4, "kinetic_energy_and_motion": "Y 74%, Ga 21%"}, {"frequency_cm-1": 144, "symmetry": "E1", "allowed_in": "Raman and infrared", "gruneisen_parameter": 0.7, "slope_cm-1_per_GPa": 0.6, "kinetic_energy_and_motion": "Ga 56%, Y 39%"}, {"frequency_cm-1": 155, "symmetry": "A1", "allowed_in": "Raman and infrared", "gruneisen_parameter": 1.7, "slope_cm-1_per_GPa": 1.5, "kinetic_energy_and_motion": "Y 92%"}, {"frequency_cm-1": 174, "symmetry": "E2", "allowed_in": "Raman", "gruneisen_parameter": 3.12, "slope_cm-1_per_GPa": 3.2, "kinetic_energy_and_motion": "Ga 95%"}, {"frequency_cm-1": 175, "symmetry": "E1", "allowed_in": "Raman and infrared", "gruneisen_parameter": 3.07, "slope_cm-1_per_GPa": 3.1, "kinetic_energy_and_motion": "Ga 97%"}, {"frequency_cm-1": 200, "symmetry": "B2", "allowed_in": "neither Raman nor infrared", "gruneisen_parameter": 1.51, "slope_cm-1_per_GPa": 1.8, "kinetic_energy_and_motion": "Ga 58%, O 23%, Y 19%"}, {"frequency_cm-1": 204, "symmetry": "B2", "allowed_in": "neither Raman nor infrared", "gruneisen_parameter": 1.43, "slope_cm-1_per_GPa": 1.7, "kinetic_energy_and_motion": "Y 73%"}, {"frequency_cm-1": 204, "symmetry": "E2", "allowed_in": "Raman", "gruneisen_parameter": 0.77, "slope_cm-1_per_GPa": 0.9, "kinetic_energy_and_motion": "Y 50%, Ga 42%"}, {"frequency_cm-1": 206, "symmetry": "E1", "allowed_in": "Raman and infrared", "gruneisen_parameter": 0.84, "slope_cm-1_per_GPa": 1.0, "kinetic_energy_and_motion": "Y 49%, Ga 42%"}, {"frequency_cm-1": 228, "symmetry": "E1", "allowed_in": "Raman and infrared", "gruneisen_parameter": 2.45, "slope_cm-1_per_GPa": 3.3, "kinetic_energy_and_motion": "Y 75%, O 21%"}, {"frequency_cm-1": 230, "symmetry": "A1", "allowed_in": "Raman and infrared", "gruneisen_parameter": 2.08, "slope_cm-1_per_GPa": 2.8, "kinetic_energy_and_motion": "Ga 80%"}, {"frequency_cm-1": 231, "symmetry": "E2", "allowed_in": "Raman", "gruneisen_parameter": 2.4, "slope_cm-1_per_GPa": 3.2, "kinetic_energy_and_motion": "Y 76%, O 20%"}, {"frequency_cm-1": 244, "symmetry": "B1", "allowed_in": "neither Raman nor infrared", "gruneisen_parameter": 1.6, "slope_cm-1_per_GPa": 2.3, "kinetic_energy_and_motion": "Ga 94%"}, {"frequency_cm-1": 252, "symmetry": "A2", "allowed_in": "neither Raman nor infrared", "gruneisen_parameter": 1.91, "slope_cm-1_per_GPa": 2.8, "kinetic_energy_and_motion": "Ga 73%, Y 18%"}, {"frequency_cm-1": 256, "symmetry": "B2", "allowed_in": "neither Raman nor infrared", "gruneisen_parameter": 1.7, "slope_cm-1_per_GPa": 2.6, "kinetic_energy_and_motion": "Ga 66%, Y 21%"}, {"frequency_cm-1": 257, "symmetry": "A1", "allowed_in": "Raman and infrared", "gruneisen_parameter": 1.81, "slope_cm-1_per_GPa": 2.7, "kinetic_energy_and_motion": "O 53%, Y 27%, Ga 20%"}, {"frequency_cm-1": 262, "symmetry": "B1", "allowed_in": "neither Raman nor infrared", "gruneisen_parameter": 2.01, "slope_cm-1_per_GPa": 3.1, "kinetic_energy_and_motion": "O 85%"}, {"frequency_cm-1": 286, "symmetry": "E2", "allowed_in": "Raman", "gruneisen_parameter": 1.28, "slope_cm-1_per_GPa": 2.1, "kinetic_energy_and_motion": "Y 43%, Ga 42%"}, {"frequency_cm-1": 287, "symmetry": "E1", "allowed_in": "Raman and infrared", "gruneisen_parameter": 1.32, "slope_cm-1_per_GPa": 2.2, "kinetic_energy_and_motion": "Y 43%, Ga 41%, O 16%"}, {"frequency_cm-1": 302, "symmetry": "A1", "allowed_in": "Raman and infrared", "gruneisen_parameter": 1.84, "slope_cm-1_per_GPa": 3.3, "kinetic_energy_and_motion": "O 68%, Y 20%"}, {"frequency_cm-1": 304, "symmetry": "A2", "allowed_in": "neither Raman nor infrared", "gruneisen_parameter": 1.44, "slope_cm-1_per_GPa": 2.6, "kinetic_energy_and_motion": "O 96%"}, {"frequency_cm-1": 315, "symmetry": "E1", "allowed_in": "Raman and infrared", "gruneisen_parameter": 2.46, "slope_cm-1_per_GPa": 4.5, "kinetic_energy_and_motion": "O 77%, Y 23%"}, {"frequency_cm-1": 319, "symmetry": "E2", "allowed_in": "Raman", "gruneisen_parameter": 2.67, "slope_cm-1_per_GPa": 5.0, "kinetic_energy_and_motion": "O 83%, Y 16%"}, {"frequency_cm-1": 332, "symmetry": "B2", "allowed_in": "neither Raman nor infrared", "gruneisen_parameter": 1.37, "slope_cm-1_per_GPa": 2.7, "kinetic_energy_and_motion": "O 91%"}, {"frequency_cm-1": 334, "symmetry": "E1", "allowed_in": "Raman and infrared", "gruneisen_parameter": 2.25, "slope_cm-1_per_GPa": 4.4, "kinetic_energy_and_motion": "O 77%, Y 15%"}, {"frequency_cm-1": 349, "symmetry": "E2", "allowed_in": "Raman", "gruneisen_parameter": 2.13, "slope_cm-1_per_GPa": 4.4, "kinetic_energy_and_motion": "O 91%; stretches Ga–O"}, {"frequency_cm-1": 351, "symmetry": "E2", "allowed_in": "Raman", "gruneisen_parameter": 1.74, "slope_cm-1_per_GPa": 3.6, "kinetic_energy_and_motion": "O 90%"}, {"frequency_cm-1": 357, "symmetry": "E1", "allowed_in": "Raman and infrared", "gruneisen_parameter": 2.13, "slope_cm-1_per_GPa": 4.5, "kinetic_energy_and_motion": "O 95%; stretches Ga–O"}, {"frequency_cm-1": 372, "symmetry": "E2", "allowed_in": "Raman", "gruneisen_parameter": 2.2, "slope_cm-1_per_GPa": 4.8, "kinetic_energy_and_motion": "O 86%; stretches Ga–O"}, {"frequency_cm-1": 395, "symmetry": "A2", "allowed_in": "neither Raman nor infrared", "gruneisen_parameter": 1.09, "slope_cm-1_per_GPa": 2.5, "kinetic_energy_and_motion": "O 90%"}, {"frequency_cm-1": 396, "symmetry": "B2", "allowed_in": "neither Raman nor infrared", "gruneisen_parameter": 1.11, "slope_cm-1_per_GPa": 2.6, "kinetic_energy_and_motion": "O 91%"}, {"frequency_cm-1": 402, "symmetry": "E1", "allowed_in": "Raman and infrared", "gruneisen_parameter": 1.79, "slope_cm-1_per_GPa": 4.2, "kinetic_energy_and_motion": "O 97%"}, {"frequency_cm-1": 408, "symmetry": "E2", "allowed_in": "Raman", "gruneisen_parameter": 1.51, "slope_cm-1_per_GPa": 3.6, "kinetic_energy_and_motion": "O 95%"}, {"frequency_cm-1": 410, "symmetry": "A1", "allowed_in": "Raman and infrared", "gruneisen_parameter": 0.69, "slope_cm-1_per_GPa": 1.6, "kinetic_energy_and_motion": "O 53%, Ga 43%"}, {"frequency_cm-1": 413, "symmetry": "E1", "allowed_in": "Raman and infrared", "gruneisen_parameter": 1.26, "slope_cm-1_per_GPa": 3.1, "kinetic_energy_and_motion": "O 97%"}, {"frequency_cm-1": 441, "symmetry": "E1", "allowed_in": "Raman and infrared", "gruneisen_parameter": 1.59, "slope_cm-1_per_GPa": 4.1, "kinetic_energy_and_motion": "O 95%; stretches Ga–O"}, {"frequency_cm-1": 442, "symmetry": "B1", "allowed_in": "neither Raman nor infrared", "gruneisen_parameter": 1.11, "slope_cm-1_per_GPa": 2.9, "kinetic_energy_and_motion": "O 99%"}, {"frequency_cm-1": 459, "symmetry": "E2", "allowed_in": "Raman", "gruneisen_parameter": 1.37, "slope_cm-1_per_GPa": 3.7, "kinetic_energy_and_motion": "O 99%"}, {"frequency_cm-1": 462, "symmetry": "A1", "allowed_in": "Raman and infrared", "gruneisen_parameter": 1.07, "slope_cm-1_per_GPa": 2.9, "kinetic_energy_and_motion": "O 97%"}, {"frequency_cm-1": 485, "symmetry": "B2", "allowed_in": "neither Raman nor infrared", "gruneisen_parameter": 0.91, "slope_cm-1_per_GPa": 2.6, "kinetic_energy_and_motion": "O 89%"}, {"frequency_cm-1": 506, "symmetry": "A1", "allowed_in": "Raman and infrared", "gruneisen_parameter": 1.0, "slope_cm-1_per_GPa": 3.0, "kinetic_energy_and_motion": "O 97%"}, {"frequency_cm-1": 509, "symmetry": "E2", "allowed_in": "Raman", "gruneisen_parameter": 1.34, "slope_cm-1_per_GPa": 4.0, "kinetic_energy_and_motion": "O 99%; stretches Ga–O"}, {"frequency_cm-1": 509, "symmetry": "E1", "allowed_in": "Raman and infrared", "gruneisen_parameter": 1.32, "slope_cm-1_per_GPa": 3.9, "kinetic_energy_and_motion": "O 99%; stretches Ga–O"}, {"frequency_cm-1": 520, "symmetry": "B1", "allowed_in": "neither Raman nor infrared", "gruneisen_parameter": 0.93, "slope_cm-1_per_GPa": 2.9, "kinetic_energy_and_motion": "O 98%"}, {"frequency_cm-1": 532, "symmetry": "A2", "allowed_in": "neither Raman nor infrared", "gruneisen_parameter": 0.96, "slope_cm-1_per_GPa": 3.0, "kinetic_energy_and_motion": "O 100%"}, {"frequency_cm-1": 540, "symmetry": "B2", "allowed_in": "neither Raman nor infrared", "gruneisen_parameter": 1.0, "slope_cm-1_per_GPa": 3.2, "kinetic_energy_and_motion": "O 99%"}, {"frequency_cm-1": 599, "symmetry": "A1", "allowed_in": "Raman and infrared", "gruneisen_parameter": 1.33, "slope_cm-1_per_GPa": 4.7, "kinetic_energy_and_motion": "O 93%; stretches Ga–O"}, {"frequency_cm-1": 601, "symmetry": "E1", "allowed_in": "Raman and infrared", "gruneisen_parameter": 1.19, "slope_cm-1_per_GPa": 4.2, "kinetic_energy_and_motion": "O 87%; stretches Ga–O"}, {"frequency_cm-1": 602, "symmetry": "E2", "allowed_in": "Raman", "gruneisen_parameter": 1.19, "slope_cm-1_per_GPa": 4.2, "kinetic_energy_and_motion": "O 87%; stretches Ga–O"}, {"frequency_cm-1": 620, "symmetry": "E2", "allowed_in": "Raman", "gruneisen_parameter": 1.29, "slope_cm-1_per_GPa": 4.7, "kinetic_energy_and_motion": "O 99%; stretches Ga–O"}, {"frequency_cm-1": 621, "symmetry": "E1", "allowed_in": "Raman and infrared", "gruneisen_parameter": 1.28, "slope_cm-1_per_GPa": 4.7, "kinetic_energy_and_motion": "O 100%; stretches Ga–O"}, {"frequency_cm-1": 663, "symmetry": "A1", "allowed_in": "Raman and infrared", "gruneisen_parameter": 1.05, "slope_cm-1_per_GPa": 4.1, "kinetic_energy_and_motion": "O 100%; stretches Ga–O"}, {"frequency_cm-1": 678, "symmetry": "B2", "allowed_in": "neither Raman nor infrared", "gruneisen_parameter": 1.1, "slope_cm-1_per_GPa": 4.4, "kinetic_energy_and_motion": "O 92%; stretches Ga–O"}, {"frequency_cm-1": 721, "symmetry": "B2", "allowed_in": "neither Raman nor infrared", "gruneisen_parameter": 1.0, "slope_cm-1_per_GPa": 4.2, "kinetic_energy_and_motion": "O 83%, Ga 17%; stretches Ga–O"}], "bulk_modulus_GPa": 171, "percent_change_of_axes_for_1_percent_of_volume": {"a": 0.43, "c": 0.14}}, "ground_state": {"method": "r²SCAN", "program": "dft", "energy_above_hull_meV_per_atom": 38, "magnetic_order": "none"}, "notes_on_the_results": {"notes": ["A separate calculation of its harmonic spectrum, by frozen waves, found no imaginary mode at its own wavevectors.", "The remaining notes are on the crystal's structure and ground state.", "Another structure of this formula, one built by analogy in space group Pnma, lies 7 meV per atom below the crystal."]}, "run_times": {"this_property": ["r²SCAN relaxation in a fixed cell, 5 runs (30 atoms, 144 k-points): from 18 s (1 step) to 28 s (4 steps) on 16 vCPUs (AMD EPYC), summing to 1.8 min.", "r²SCAN DFPT Γ-point phonons with their ground state, 3 runs (30 atoms, 32 k-points): 63 to 74 s each on 16 vCPUs (AMD EPYC), summing to 3.4 min.", "Together these used 84 vCPU-minutes."]}}